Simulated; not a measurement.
{"formula": "Cs2InVI6", "space_group": "C2/m", "property": "relaxed structure and formation energy", "method": {"name": "r²SCAN+U+rVV10 (U = 1 eV on V)", "program": "our DFT code", "known_error": "On oxides and halides with a U in our tests, it missed measured formation enthalpies by 0.03 eV per atom and volumes by 2% on average. Its competing phases and elements may have used any of our builds. Put on one zero, their energies agreed within 0.13 meV per atom in nine of ten, but about one magnetic run in fifty ended in another state."}, "notes": ["A learned potential took the relaxation's first steps, and DFT finished it. No distortion of lower symmetry was looked for, except any that an order of spins or orbitals brings, so the crystal may be unstable against one.", "The values with spin–orbit coupling rest on a further run, with no atom moved and the spins started along c. All the others leave it out. In our tests on six compounds, our DFT code and VASP differed by 0.01 eV per atom on average in the coupling's effect on the formation energy.", "The hull is built from a list of measured and predicted phases of these elements, in the same method. Most of those were relaxed by a learned potential and then loosely by DFT, which in a few left the potential's cell as it was.", "The energies of the metals with a U, and of O₂, F₂ and Cl₂, each have a shift that is fitted to measured formation enthalpies.", "A label such as I1 counts that element's sites, in the structure's order.", "The formation energy is relative to bcc Cs, fcc In, V's fitted energy and solid I₂.", "Our list of phases has no other structure of this formula, so none was compared.", "Its gap is called direct or indirect in the zone of the magnetic cell, which is twice as large as the crystal's primitive cell and folds its bands.", "In our tests on five chlorides and bromides, the gap in r²SCAN with a U was up to 1.5 eV too narrow.", "r²SCAN+U+rVV10 can choose the wrong magnetic order, or give one to a crystal that really has none.", "With a U, an order of the d orbitals can distort a crystal far more than it really does."], "caution": "Some of these results are doubtful; see the notes after them.", "structure": {"cell": {"a": 14.558, "b": 8.386, "c": 8.544, "beta": 125.51}, "sites": [["Cs", "4i", 0.2512, 0, 0.7501], ["In", "2a", 0, 0, 0], ["V", "2d", 0, 0.5, 0.5], ["I", "4i", 0.2671, 0, 0.2242], ["I", "8j", 0.0213, 0.2638, 0.2912]], "relaxed_in": "r²SCAN+U+rVV10 (U = 1 eV on V)", "before_relaxation": {"source": "a calculated one from the Open Quantum Materials Database", "space_group": "Fm-3m", "cell": {"a": 12.142}, "sites": [["Cs", "8c", 0.25, 0.25, 0.25], ["In", "4a", 0, 0, 0], ["V", "4b", 0.5, 0.5, 0.5], ["I", "24e", 0.2703, 0, 0]]}}, "values": {"formation_energy_eV_per_atom": -1.05, "energy_above_hull_meV_per_atom": 107, "band_gap_eV": 0.35, "gap_is_direct": false, "least_direct_gap_eV": 0.36, "density_g_per_cm3": 4.67, "volume_Å3_per_atom": 42.46, "magnetic_order": "antiferromagnetic", "kind_of_order_is_decided_in_this_method": true, "net_moment_μB_per_formula_unit": 0.0, "formation_energy_with_spin_orbit_eV_per_atom": -1.036, "band_gap_with_spin_orbit_eV": 0.29, "dimensions_of_bonding": 3, "is_polar": false, "nearest_neighbours_Å": {"V–I": 2.79, "In–I": 3.18, "Cs–I": 3.92}, "neighbours": {"Cs": "12 I at 3.92 to 4.63 Å [CsI₁₂ cuboctahedron]", "In": "6 I (2 at 3.18 and 4 at 3.21 Å) [InI₆ octahedron]", "V": "6 I (2 at 2.79 and 4 at 2.80 Å) [VI₆ octahedron]", "I1": "1 V at 2.79 Å, 1 In at 3.18 Å (V–I–In 166°) and 4 Cs (1 at 3.92, 2 at 4.22 and 1 at 4.63 Å)", "I2": "1 V at 2.80 Å, 1 In at 3.21 Å (V–I–In 170°) and 4 Cs at 4.03 to 4.43 Å"}, "lowest_mixture_of_other_formulas": [{"formula": "CsInI3", "space_group": "P2_1/c", "share_of_atoms": 0.5, "formation_energy_eV_per_atom": -1.103, "structure_is_by_analogy": true}, {"formula": "CsVI3", "space_group": "P6_3/mmc", "share_of_atoms": 0.5, "formation_energy_eV_per_atom": -1.212, "structure_is_from": "the Materials Project"}], "energy_above_that_mixture_meV_per_atom": 107}, "notes_on_the_results": {"notes": ["The crystal's relaxation began in space group Fm-3m with 10 atoms in the primitive cell, and didn't keep that symmetry.", "Through its 6 I, In shares corners with 6 V. Through its 6 I, V shares corners with 6 In. That count leaves out Cs.", "Occupations of the d shells' natural orbitals, out of 1 for each spin, with U = 1 eV on V: V, majority 0.99 × 2, 0.44, 0.39, 0.13 and minority 0.23, 0.22, 0.07, 0.05 × 2.", "The electrons with a U may settle in several states, and this is the lowest that a search found in this cell. The orbitals with a U have less symmetry than the starting structure, and the atoms were free to follow.", "Spin–orbit coupling changes the gap by at most a third, and on average narrows the direct gaps by under a third of the least one, so the bands are taken not to be inverted by it. Its band edges weren't searched for again with spin–orbit coupling, so its gap with that may be too wide."]}, "run_times": {"relaxation_and_ground_state": ["The learned potential PET-OMat, first guess at the structure, which DFT may not use (10 atoms): 10 s on 4 vCPUs (AMD EPYC).", "Our DFT code, r²SCAN+U+rVV10 single point, 2 runs (10 atoms): 91 s (50 k-points, light settings) and 94 s (3×3×3 k-mesh, spin-polarised) on 4 vCPUs (Intel Xeon).", "Our DFT code, r²SCAN+U+rVV10 single point (10 atoms, 50 k-points, light settings): 31 s on 16 vCPUs (Intel Xeon).", "Our DFT code, r²SCAN+U+rVV10 search for the lowest filling of the orbitals, 4 runs (spin-polarised, light settings): from 6.7 min (20 atoms, 3 k-points) to 15 min (10 atoms, 2×2×2 k-mesh) on 4 vCPUs (Intel Xeon), summing to 38 min.", "Our DFT code, r²SCAN+U+rVV10 single point, 11 runs (10 atoms, spin-polarised): from 31 s (3×3×3 k-mesh) to 2.5 min (24 k-points) on 4 vCPUs (Intel Xeon), summing to 14 min.", "Our DFT code, r²SCAN+U+rVV10 single point, 10 runs (spin-polarised): from 10 s to 50 s (both of those: 20 atoms, 9 k-points, light settings) on 16 vCPUs (Intel Xeon), summing to 4.2 min.", "Our DFT code, r²SCAN+U+rVV10 relaxation, 9 runs (spin-polarised): from 15 s (10 atoms, 128 k-points, 2 steps) to 2.7 min (20 atoms, 64 k-points, 8 steps) on 16 vCPUs (Intel Xeon), summing to 8.6 min.", "Our DFT code, r²SCAN+U+rVV10 single point with band energies, 3 runs (20 atoms, spin-polarised): from 58 s (18 k-points, bands at 9 k-points) to 2.8 min (64 k-points, bands at 62 k-points) on 16 vCPUs (Intel Xeon), summing to 5.5 min.", "Our DFT code, r²SCAN+U+rVV10+SOC single point with band energies (20 atoms, 18 k-points, bands at 9 k-points): 2.5 min on 16 vCPUs (Intel Xeon).", "Together these used 9.3 vCPU-hours."]}}